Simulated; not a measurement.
{"formula": "Nb2PdAl3", "space_group": "P6_3/mmc", "property": "optical response and colour of a metal", "method": {"name": "r²SCAN", "program": "dft", "known_error": "In our tests on 21 metals, its reflectance near 633 nm missed the measured one by 4 percentage points in the median, but by 19 to 28 in copper, TiN and AuAl₂, and in an earlier test by 38 in VN."}, "notes": ["The spectrum is that of independent particles, without local fields or spin–orbit coupling. The free electrons' damping isn't calculated, but taken as 0.1 eV. The transitions between bands are smeared by 0.1 eV, and their lifetimes, which would smooth peaks and dips, are left out.", "A reflectance is a flat surface's at normal incidence, and the colour is that of its mirror reflection in daylight. They and ε are means over polarisations. The film is free-standing and has that mean ε, and the sunlight is AM1.5G. The sphere is far smaller than the wavelength, and a value for a range is a mean over photon energy.", "The lowest plasmon is taken as the first energy at which ε₁ rises through zero with an ε₂ under 2, or under 5 if that zero is sharp. The strongest peak of energy loss can lie far higher. Over 8 eV ε₁ often grazes zero, so the plasmon can be many eV wide, and another zero could have counted. Its energy hasn't been tested against measurement."], "structure": {"cell": {"a": 5.213, "c": 7.952}, "sites": [["Nb", "4f", "1/3", "2/3", 0.0724], ["Pd", "2a", 0, 0, 0], ["Al", "6h", 0.8291, 0.6582, 0.25]], "relaxed_in": "r²SCAN", "starting_structure": "a calculated one from the Open Quantum Materials Database"}, "values": {"unscreened_plasma_energy_of_free_electrons_eV": 2.95, "least_unscreened_plasma_energy_over_polarisations_eV": 2.17, "polarisation_of_plasmon_and_onset": "along c", "lowest_plasmon_eV": 19.49, "interband_onset_eV": null, "reflectance_percent": {"450 nm": 52, "550 nm": 54, "633 nm": 54, "650 nm": 54}, "permittivity_at_633_nm": {"ε1": 2.9, "ε2": 23}, "interband_ε2": {"0.5 eV": 56, "0.75 eV": 56, "1 eV": 47, "1.25 eV": 36, "1.5 eV": 25, "2 eV": 23, "3 eV": 13, "5 eV": 8.6}, "colour_CIELAB": {"L*": 79, "a*": -1, "b*": 2, "C*": 3}, "sunlight_absorbed_by_an_opaque_piece_percent": 42, "daylight_through_a_10_nm_film_percent": 21, "width_of_hyperbolic_range_eV": 0.0, "absorption_of_a_small_sphere_in_water_um2_per_um3": {"400 to 700 nm": 14, "700 to 1350 nm": 4.6}, "mean_interband_ε2_from_800_to_2500_nm": 45}, "ground_state": {"method": "r²SCAN", "program": "dft", "energy_above_hull_meV_per_atom": 0, "magnetic_order": "none"}, "notes_on_the_results": {"notes": ["The free electrons' plasma energy is 2.95 eV (2.2 across c and 4.1 along c). The plasmon is given for light polarised along c, where the crystal conducts best. That polarisation's ε₁ first rises through zero at 2.20 eV, but with an ε₂ of 20 that is too damped to count as a plasmon. The lowest zero that is sharp, or has little loss, is the plasmon at 19.49 eV.", "Up to 8 eV, the mean ε₂ of the transitions between bands has local peaks of 61 at 0.6 eV and 11 at 5.6 eV. For light polarised along c, the ε₂ of the transitions between bands is already over 1 at 0.3 eV, the lowest energy that is looked at, so no onset is given. A clear window, in which it stays under 1 just above the plasmon, is looked for only where the plasmon lies under 5 eV.", "At 633 nm, by axis, ε is 5.2 + 23i across c and −1.8 + 23i along c. Depending on the polarisation, it reflects 53% across c and 57% along c, a contrast of 4 points.", "The absorption of a small sphere of it in water has no strong, clear peak between 0.5 and 5 eV, but rises to 47 μm² per μm³ by 5 eV. The sphere's plasmon needs ε₁ near −3.5 and a small ε₂.", "From 4.21 eV to 5.14 eV, ε₁ is negative for one polarisation and positive for another, and that is the widest of several such stretches. But to count as hyperbolic it has to be larger in size than ε₂ in both, and no such range is 0.05 eV wide. Within that stretch it comes nearest at 4.80 eV, where ε is 1.3 + 8.0i across c and −1.2 + 11i along c."]}, "run_times": {"this_property": ["r²SCAN single point with independent-particle optics (12 atoms, 486 k-points, 87 empty bands): 16 min on 4 vCPUs (AMD EPYC)."]}}